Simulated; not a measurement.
{"formula": "Hf3TcRu2", "space_group": "P4/mmm", "property": "orbital make-up of the electronic states", "method": {"name": "r²SCAN, with Löwdin's projections of the states", "program": "our DFT code", "known_error": "In our tests on 61 crystals, our DFT code and VASP agreed within 0.05 eV on a centre and 1 point on a share nine times in ten, but another choice of orbitals often changes a share by 10 to 60% of itself, and typically moves a centre by 0.1 eV, or by 0.3 for an early metal's d and 0.7 for a metal's p."}, "notes": ["Our DFT code projects the states on free atoms' orbitals, made orthogonal by Löwdin's method, and our own script averages over energy, so counts and shares are approximate.", "A shell's centre is the mean energy of the middle 80% of its filled states, over all its element's atoms, and its marks are the means around their 10% and 90% points. Its count includes its share of the bonds, so a formally empty shell has one too.", "Energies are from the Fermi level, and states are counted down to −12 eV, or −17 for Hf 5d. A shell may have gaps between its marks, so its centre is a mean and needn't be a level. Weight in a distant band can pull a mark far out, and the centre too.", "Densities of states are of both spins, and are converged to about 5%, except beside narrow peaks and in dips. Those at the Fermi level are averaged over about 0.1 eV, so beside a steep edge they take in its tail.", "The rest of the states lies in shells that aren't named, such as most elements' outer s, or in no orbital, as between the atoms. Most metals' empty p shells aren't projected on, so their neighbours' counts and shares take in part of that weight.", "These states are calculated without spin–orbit coupling, which would split Hf 5d."], "structure": {"cell": {"a": 3.233, "c": 9.722}, "sites": [["Hf", "1a", 0, 0, 0], ["Hf", "2g", 0, 0, 0.3348], ["Tc", "1d", 0.5, 0.5, 0.5], ["Ru", "2h", 0.5, 0.5, 0.1641]], "relaxed_in": "r²SCAN", "starting_structure": "a calculated one from the Open Quantum Materials Database"}, "values": {"filled_shells": {"Hf 5d": {"electrons_per_atom": 2.9, "centre_eV": -2.4, "lower_mark_eV": -4.2, "upper_mark_eV": -0.7}, "Tc 4d": {"electrons_per_atom": 6.3, "centre_eV": -1.69, "lower_mark_eV": -3.5, "upper_mark_eV": -0.4}, "Ru 4d": {"electrons_per_atom": 7.4, "centre_eV": -2.4, "lower_mark_eV": -4.0, "upper_mark_eV": -1.1}}, "states_at_the_fermi_level_per_eV_per_atom": 0.33, "mean_states_per_eV_per_atom_in_ranges_from_the_fermi_level": {"−1.5 to 0 eV": 1.1, "−0.3 to 0 eV": 0.56, "0 to 0.3 eV": 0.27, "0 to 1.5 eV": 0.32}, "shares_at_the_fermi_level_percent": {"Hf 5d": 32, "Tc 4d": 24, "Ru 4d": 20, "the rest": 24}, "states_at_the_fermi_level_per_eV_per_atom_of_its_element": {"Hf 5d": 0.21, "Tc 4d": 0.48, "Ru 4d": 0.2}}, "ground_state": {"method": "r²SCAN", "program": "our DFT code", "energy_above_hull_meV_per_atom": 2, "magnetic_order": "none"}, "repeats": [{"of": "the analysis of the shells", "report": ["Our own script projected VASP's r²SCAN states of our DFT code's structure on free atoms' orbitals, made orthogonal by Löwdin's method, so counts and shares are approximate.", "Filled states per atom, of the shells that this analysis covers, with their centre, and in brackets their mean energies around the 10% and the 90% mark: Hf 5d, 2.9 electrons at −2.40 eV (−4.14 to −0.68); Tc 4d, 6.3 electrons at −1.68 eV (−3.49 to −0.42); Ru 4d, 7.4 electrons at −2.40 eV (−3.98 to −1.05).", "Energies are from the Fermi level, and states are counted down to −12 eV, or −17 for Hf 5d. A shell may have gaps between its marks, and a little weight in a distant band can pull either one far out."]}, {"of": "the analysis of the Fermi level", "report": ["Our own script projected VASP's r²SCAN states of our DFT code's structure on free atoms' orbitals, made orthogonal by Löwdin's method, so counts and shares are approximate.", "States at the Fermi level, per eV and per atom of each element: Hf 5d 0.214, Tc 4d 0.495 and Ru 4d 0.198. So the states there are 32% Hf 5d, 25% Tc 4d, 20% Ru 4d and 24% in other orbitals.", "All the states, of both spins, per eV and atom: 0.336 at the Fermi level. Below it they average 0.571 over 0.3 eV and 1.100 over 1.5 eV, and above it 0.275 and 0.320.", "Within 1.5 eV of the Fermi level, and averaged over about 0.1 eV, that density is highest (1.71) at the lower end of that range. It is lowest (0.19) at +0.65 eV."]}], "notes_on_the_results": {"notes": ["Within 1.5 eV of the Fermi level the density of states, per eV and atom and averaged over about 0.1 eV, is highest (1.71) at the lower end of that range. Within 1.5 eV of the Fermi level it is lowest (0.19) at +0.65 eV."]}, "run_times": {"this_property": ["Our DFT code, r²SCAN single point with density of states (6 atoms, 484 k-points, 2,800-point k-mesh for the density of states): 48 s on 4 vCPUs (Intel Xeon)."]}}